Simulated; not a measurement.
{"formula": "BaIn2(P2O7)2", "space_group": "C2/c", "property": "lattice thermal conductivity", "of": {"temperature_K": 600}, "method": {"name": "the phonons' Boltzmann equation with three-phonon, four-phonon and isotope scattering, and wave-like tunnelling between branches, on forces from r²SCAN", "program": "The DFT code, phono3py 4.13 and FourPhonon 1.3, with our own scripts for the force constants", "known_error": "In our test of r²SCAN near 300 K on 7 crystals with such strongly damped phonons, it was typically a factor of 1.4 from the measured value, and mostly too low."}, "notes": ["The crystal is taken as perfectly ordered, and any mixing of its elements on one kind of site, as in a solid solution, would usually lower the conductivity, and greatly if their masses differ widely.", "The conductivity is a mean over directions, for the perfect lattice as it is at 0 K, whether or not that survives to this temperature.", "The force constants were fitted to the forces in 70 randomly displaced supercells, with Born charges found by perturbation theory with r²SCAN.", "The strongest bonds set the cubic forces' share, which says little of a loosely held atom.", "The carriers' medians are weighted by the heat that each mode carries, and that of the free path needn't be the product of the other two. These medians follow whichever modes still carry the heat, so more scattering can raise them.", "Branches are counted from the lowest at each wavevector.", "The phonons' mesh has 90 wavevectors, and a listed mode's share of the heat is that of all its equivalent wavevectors together. The modes nearest Γ also stand for the longer waves that the mesh misses, so their shares, and those of the lowest frequencies, depend on the mesh. The four-phonon rates are sampled at random, so the lifetime and share of a mode that is scattered mostly that way can be far off.", "Tunnelling between branches is in the conductivity, and is left out of the shares of the heat and of the medians.", "The grains' walls are taken to scatter every phonon. The values by axis within one grain have the bulk crystal's tunnelling.", "Wavevectors q are in the reciprocal axes of the conventional cell.", "The remaining notes are on the crystal's structure and ground state.", "The gap in r²SCAN is typically 20 to 30% too narrow, by our tests."], "caution": "Some of these results are doubtful; see the notes after them.", "structure": {"cell": {"a": 10.946, "b": 10.685, "c": 9.914, "beta": 103.54}, "sites": [["Ba", "4c", 0.25, 0.25, 0], ["In", "4a", 0, 0, 0], ["In", "4e", 0, 0.4462, 0.25], ["P", "8f", 0.0559, 0.309, 0.5605], ["P", "8f", 0.2245, 0.0449, 0.3002], ["O", "8f", 0.0158, 0.1785, 0.5941], ["O", "8f", 0.0373, 0.402, 0.9017], ["O", "8f", 0.0683, 0.3198, 0.4129], ["O", "8f", 0.1347, 0.0863, 0.1666], ["O", "8f", 0.1637, 0.0143, 0.418], ["O", "8f", 0.187, 0.4386, 0.2143], ["O", "8f", 0.1905, 0.3301, 0.6639]], "relaxed_in": "r²SCAN", "starting_structure": "a calculated one from the Materials Project"}, "values": {"conductivity_W_per_m_K": 0.94, "conductivity_by_axis_W_per_m_K": {"a": 1.1, "b": 0.71, "c": 1.0}, "principal_conductivities_W_per_m_K": [0.71, 0.99, 1.1], "isotopically_pure_conductivity_W_per_m_K": 0.94, "conductivity_in_100_nm_grains_W_per_m_K": 0.91, "conductivity_by_axis_within_one_100_nm_grain_W_per_m_K": {"a": 1.1, "b": 0.7, "c": 0.99}, "frequency_below_which_heat_is_carried_in_100_nm_grains_cm-1": {"50%": 59, "90%": 332}, "percent_of_heat_by_the_lowest_three_branches_in_100_nm_grains": 33, "lattice_thermal_diffusivity_mm2_per_s": 0.35, "isochoric_heat_capacity_MJ_per_m3_K": 2.66, "heat_carriers": {"median_free_path_nm": 2.5, "median_speed_km_per_s": 2.3, "median_lifetime_ps": 1.1, "percent_of_heat_capacity_that_carries_half_the_heat": 0.82}, "frequency_below_which_heat_is_carried_cm-1": {"50%": 56, "90%": 291}, "percent_of_heat_by_frequency_cm-1": {"0 to 100": 71, "100 to 200": 14, "200 to 300": 6, "300 to 400": 2, "400 to 500": 1, "500 to 600": 2, "600 to 700": 1, "over 700": 4}, "percent_of_heat_by_branch": {"1": 7, "2": 18, "3": 12, "4": 10, "5": 15, "6": 2, "7 to 126": 36}, "modes_that_carry_the_most_heat": [{"branch": 2, "at": "q = (0, 0, 1/5)", "equivalent_wavevectors": 2, "frequency_cm-1": 24, "speed_km_per_s": 3.6, "lifetime_ps": 14, "percent_of_heat": 10.3}, {"branch": 2, "at": "q = (1/3, 0, 0)", "equivalent_wavevectors": 2, "frequency_cm-1": 32, "speed_km_per_s": 2.5, "lifetime_ps": 6.2, "percent_of_heat": 3.6}, {"branch": 5, "at": "q = (0, 1/3, 0)", "equivalent_wavevectors": 2, "frequency_cm-1": 50, "speed_km_per_s": 4.0, "lifetime_ps": 2.1, "percent_of_heat": 3.5}, {"branch": 1, "at": "q = (0, 0, 1/5)", "equivalent_wavevectors": 2, "frequency_cm-1": 18, "speed_km_per_s": 2.8, "lifetime_ps": 6.9, "percent_of_heat": 3.0}, {"branch": 3, "at": "q = (0, 0, 1/5)", "equivalent_wavevectors": 2, "frequency_cm-1": 31, "speed_km_per_s": 3.3, "lifetime_ps": 4.9, "percent_of_heat": 2.9}, {"branch": 5, "at": "q = (0, 1/3, 1/5)", "equivalent_wavevectors": 4, "frequency_cm-1": 56, "speed_km_per_s": 3.5, "lifetime_ps": 1.4, "percent_of_heat": 2.7}, {"branch": 5, "at": "q = (1/3, 0, −1/5)", "equivalent_wavevectors": 2, "frequency_cm-1": 64, "speed_km_per_s": 4.5, "lifetime_ps": 1.5, "percent_of_heat": 2.7}, {"branch": 5, "at": "q = (1/3, 0, 0)", "equivalent_wavevectors": 2, "frequency_cm-1": 59, "speed_km_per_s": 4.2, "lifetime_ps": 1.4, "percent_of_heat": 2.3}], "heat_capacity_weighted_anharmonic_linewidth_percent_of_frequency": 6.9, "cubic_forces_at_classical_thermal_displacements_percent_of_harmonic": 18, "four_phonon_percent_of_heat_carrying_phonons_scattering": 24, "tunnelling_percent_of_conductivity": 62}, "ground_state": {"method": "r²SCAN", "program": "dft", "energy_above_hull_meV_per_atom": 0, "magnetic_order": "none"}, "notes_on_the_results": {"notes": ["The direction of the lowest principal value lies along b.", "The conductivity would be 14% higher without four-phonon scattering, and unchanged in the relaxation-time approximation.", "Our own correction for the longest sound waves, which phono3py's mesh samples poorly, gives 5% of the conductivity.", "Tunnelling isn't calculated again for the mean values without four-phonon scattering, with one isotope of each element and in grains, but is held at 0.58 W/(m K).", "By the fitted force constants, the lowest optical mode at Γ is 29 cm⁻¹, moving the atoms mostly along c, with 79% of its kinetic energy on Ba; and the lowest mode of the waves that double the cell, at the zone-boundary point q = (1, 0, 0), is 21 cm⁻¹, moving the atoms mostly along c, with 87% of its kinetic energy on Ba. Under 40 cm⁻¹ the fit can be off by tens of cm⁻¹, and can hide a weak instability.", "At 600 K its phonons are strongly damped. Heat then also shifts their frequencies, which is left out, and can change the value by a third or more.", "A separate calculation of its harmonic spectrum, by frozen waves, found no imaginary mode at its own wavevectors."]}, "run_times": {"this_property": ["Drawing of randomly displaced supercells: 5 s on 4 vCPUs (AMD EPYC).", "r²SCAN single point, 74 runs: from 16 s (210 atoms, 1 k-point) to 83 s (210 atoms, 4 k-points) on 16 vCPUs (AMD EPYC), summing to 37 min.", "r²SCAN DFPT permittivity and Born charges with their ground state (42 atoms, 18 k-points, further k-points of its own for the field's response): 55 s on 16 vCPUs (AMD EPYC).", "phono3py and FourPhonon, phonon Boltzmann transport with three-phonon scattering and randomly sampled four-phonon processes, after a fit of force constants to given forces (42 atoms, 90 three-phonon q-points): 17 min on 16 vCPUs (AMD EPYC).", "Together these used 15 vCPU-hours."]}}